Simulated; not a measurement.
{"formula": "Sr2Sb2O2Te3", "space_group": "C2/m", "property": "large polarons", "method": {"name": "r²SCAN+rVV10, by Fröhlich's model and Feynman's solution of it, from the band masses, the Born charges and the vibrations at Γ, with the response to a field in r²SCAN", "program": "dft", "known_error": "In our tests on six simple semiconductors and halides, the electrons' coupling lay within 20% of the value that follows from measurements in five (listed by Devreese, arXiv:cond-mat/0004497) and was half of it in CuCl (whose measured phonon we took from memory), and holes, edges of d or f bands and compounds of Pb, Bi or Po weren't tested."}, "notes": ["Spin–orbit coupling is left out. Where an edge is made of the levels of Sb or Te, other than s levels, it can change that carrier's mass severalfold, and the other values change with the mass.", "Masses are in electron masses, at the polar phonons' energy from each band edge, and α is the Fröhlich coupling. The model leaves out short-range forces, which can trap a carrier whatever its α.", "Here k is in the reciprocal vectors of the cell that is given.", "The remaining notes are on the crystal's structure and ground state.", "Without spin–orbit coupling, a narrow gap in r²SCAN+rVV10 of a compound of Sb, Te, Hg or Tl can be too wide as well as too narrow."], "caution": "Some of these results are doubtful; see the notes after them.", "values": {"electron_frohlich_coupling": 1.19, "electron_polaron_binding_meV": 24, "electron_polaron_mass_m_e": 0.43, "hole_frohlich_coupling": 0.867, "hole_polaron_binding_meV": 17, "hole_polaron_mass_m_e": 0.28, "mean_longitudinal_polar_phonon_meV": 19}, "structure": {"cell": {"a": 13.977, "b": 4.225, "c": 9.596, "beta": 121.16}, "sites": [["Sr", "4i", 0.1167, 0, 0.4064], ["Sb", "4i", 0.3103, 0, 0.8535], ["O", "4i", 0.3122, 0, 0.6483], ["Te", "2a", 0, 0, 0], ["Te", "4i", 0.3706, 0, 0.2849]], "relaxed_in": "r²SCAN+rVV10", "starting_structure": "a guess, made by putting other elements into another crystal's structure, and relaxing or resizing it with learned potentials"}, "ground_state": {"method": "r²SCAN+rVV10", "program": "dft", "energy_above_hull_meV_per_atom": 0, "magnetic_order": "none"}, "notes_on_the_results": {"notes": ["ε∞ is 14.62 and ε₀ is 79.0, and 1/ε∞ − 1/ε₀, as a mean over directions, is 0.0569. The longitudinal polar modes that screen most lie between 10 and 40 meV. One mean stands for them only roughly.", "Electrons, at the zone-boundary point k = (0.5, 0.5, 0): the conductivity mass is 0.32, and α uses ⟨√m⟩² = 0.46. Summed over the polar modes, α is 1.19, and with a mean phonon of 19 meV the length √(ħ/2mω) is 20.6 Å. The polaron is bound by 23.6 meV, and its mass is 0.43. With the band's anisotropy, the coupling is taken to add to the polaron's mass as α = 1.70 would in a round band. By direction and band, the masses run from about 0.14 to 6.3 or more, so one mass stands for them only roughly. Another valley at a point near k = (1, 0.3, 0), 0.05 eV further from the gap, is left out.", "Holes, at the zone-boundary point k = (1, 0, 0): the conductivity mass is 0.24, and α uses ⟨√m⟩² = 0.27. Summed over the polar modes, α is 0.87, and with a mean phonon of 19 meV the length √(ħ/2mω) is 27.0 Å. The polaron is bound by 16.8 meV, and its mass is 0.28. With the band's anisotropy, the coupling is taken to add to the polaron's mass as α = 0.97 would in a round band. By direction and band, the masses run from about 0.12 to 0.72 or more, so one mass stands for them only roughly. Another valley at a point near k = (0, 0.23, 0.5), 0.10 eV further from the gap, is left out.", "With so narrow a calculated gap, ε∞ and a light band's mass can be far off, and the polarons' values with them."]}, "run_times": {"this_property": ["r²SCAN+rVV10 finite-difference Γ-point phonons with their ground state (9 atoms, 189 k-points): 2.0 min on 16 vCPUs (AMD EPYC).", "r²SCAN DFPT permittivity and Born charges with their ground state (9 atoms, 189 k-points, further k-points of its own for the field's response): 88 s on 16 vCPUs (AMD EPYC).", "r²SCAN+rVV10 single point with band energies, 2 runs (9 atoms, 108 k-points): 10 s (bands at 189 k-points) and 14 s (bands at 105 k-points) on 16 vCPUs (AMD EPYC).", "r²SCAN+rVV10 single point with band energies, 6 runs (9 atoms, 108 k-points): from 13 s (bands at 8 k-points) to 18 s (bands at 15 k-points) on 4 vCPUs (AMD EPYC), summing to 87 s.", "Together these used 68 vCPU-minutes."]}}